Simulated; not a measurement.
{"formula": "C6H8CdN10S2", "space_group": "P2_1/c", "property": "spin–orbit splittings at the band edges", "method": {"name": "r²SCAN with spin–orbit coupling", "program": "dft", "known_error": "In our tests on 11 semiconductors with no atom heavier than tellurium, r²SCAN's split-off energies were typically 5% under the measured ones (in Carrier and Wei, arXiv:cond-mat/0403409), while its gaps are usually too narrow, and its spin splittings have had only one test against measurement (Sakano et al., arXiv:1205.3005)."}, "notes": ["The bands, and so the gap, were made self-consistent with spin–orbit coupling, with no atom moved.", "The crystal has an inversion, which with time reversal keeps every level twofold, so no band's spins are split.", "Coordinates of k are in the reciprocal axes of the conventional cell.", "The remaining notes are on the crystal's structure and ground state.", "The gap in r²SCAN+rVV10 is typically 20 to 30% too narrow, by our tests."], "values": {"r²SCAN_gap_without_the_coupling_eV": 4.47, "r²SCAN_gap_with_the_coupling_eV": 4.46, "valence_top_at": "zone-boundary point k = (0.5, 0, 0)", "conduction_bottom_at": "Γ", "valence_spin_splitting_meV": 0, "valence_spin_splitting_coefficient_α_eV_Å": 0, "conduction_spin_splitting_meV": 0, "conduction_spin_splitting_coefficient_α_eV_Å": 0}, "structure": {"cell": {"a": 9.78, "b": 5.633, "c": 13.561, "beta": 124.57}, "sites": [["Cd", "2a", 0, 0, 0], ["C", "4e", 0.0687, 0.0034, 0.6451], ["C", "4e", 0.3529, 0.2142, 0.5815], ["C", "4e", 0.481, 0.0093, 0.8789], ["N", "4e", 0.1056, 0.6748, 0.1207], ["N", "4e", 0.2722, 0.0876, 0.0661], ["N", "4e", 0.3723, 0.5996, 0.8637], ["N", "4e", 0.377, 0.6007, 0.5905], ["N", "4e", 0.4914, 0.7322, 0.3843], ["H", "4e", 0.3318, 0.6469, 0.9157], ["H", "4e", 0.3085, 0.0339, 0.5719], ["H", "4e", 0.371, 0.1087, 0.8535], ["H", "4e", 0.2738, -0.1189, 0.2766], ["S", "4e", 0.0245, 0.2512, 0.1843]], "relaxed_in": "r²SCAN+rVV10", "starting_structure": "a measured one from the Crystallography Open Database"}, "ground_state": {"method": "r²SCAN+rVV10", "program": "dft", "energy_above_hull_meV_per_atom": 287, "magnetic_order": "none"}, "notes_on_the_results": {"notes": ["Without the coupling, neither edge is a threefold level that lies clear of the other bands, so no split-off energy is given.", "The remaining notes are on the crystal's structure and ground state.", "Its volume ends 7% smaller than in the measured structure from which it began. The calculation leaves out thermal and zero-point expansion."]}, "run_times": {"this_property": ["r²SCAN single point, 2 runs (54 atoms): 8 s (18 k-points) and 15 s (72 k-points) on 16 vCPUs (AMD EPYC).", "r²SCAN single point with band energies, 3 runs (54 atoms, 18 k-points): from 15 s (bands at 10 k-points) to 27 s (bands at 67 k-points) on 16 vCPUs (AMD EPYC), summing to 62 s.", "r²SCAN+SOC single point with band energies (54 atoms, 18 k-points, with a search for the band edges over many further k-points): 36 s on 16 vCPUs (AMD EPYC).", "Together these used 32 vCPU-minutes."]}}